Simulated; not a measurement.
{"material": "amorphous SiO₂/largely crystalline HfO₂ with an oxide layer of 50% Rb and 50% Sr, at 10.9×10¹⁴ cations/cm²", "family": "thinner and thicker dipole layers between amorphous silica and largely crystalline hafnia", "design": {"dopant": "Rb", "codopant": "Sr", "share": 50, "cations": 12}, "added_cations_1e14_per_cm2": {"Rb": 5.44, "Sr": 5.44}, "method": "Learned potentials made this structure. NEP89 quenched the two films, and PET-MAD relaxed them, and then, with every mass set to 25 u, melted the middle of the stack at 5000 K, held it at 3200 K for 4.5 ps, cooled it to 1400 K in 9 ps and then to 100 K, and relaxed it. r²SCAN at 500 eV (PAW, Γ point, dipole correction) then relaxed it for up to 12 steps, towards 0.12 eV/Å. Atoms tagged 0 stayed where the potentials put them, and those tagged 2 moved as one body. The undoped stacks' and crystalline oxides' values were calculated beforehand in the DFT code, with the same PAW files. A threshold shift is the vacuum step of a blank, which is the same stack with a layer of HfO₂, less this stack's. The blank's layer has as many cations as this one. What HSE06 adds to the blank is taken from a blank with eight. No cell was tested for whether bonds still join the silica to the hafnia.", "check_against_measurements": "At this dose the method failed its check. With La, Al and Y, mean shifts from the blank were 0.37 V off, where predicting no shift gives 0.29, though the three came out in the measured order. From the stack with no layer, which wasn't the check's zero, they were 0.20 V off. The measured values were interpolated or scaled from other doses, and the other elements and quantities are unchecked at this one. No measured shift was compared for Rb. Measured with Sr alone, in other stacks: the most negative of five caps of unknown dose (Kirsch et al., Applied Physics Letters, 2008), whose shifts were 0.25 to 0.6 V in size (Sivasubramani et al., VLSI Symposium 2007).", "limits": "There is no silicon channel, gate metal or fixed charge, and the layer was put at the interface by hand. The potentials have no explicit long-range electrostatics. PET-MAD's energies favour large dipoles more than r²SCAN's do, so it probably exaggerates differences between layers. The slab's free faces can set its gap. The melt's height is fixed by an assumed volume for each oxide, which the added thickness mostly repeats.", "note": "This is one small glass. Its step scatters from glass to glass by 0.6 to 1.2 V, depending on the layer, so only the mean of many is a prediction. A state's shares are as the DFT code divides it among the atoms, and another division would give other shares.", "zero_of_the_shifts": "The blank only adds HfO₂ to HfO₂, which should shift nothing, yet its vacuum step lies 0.41 ± 0.05 V from that of the stack with no layer, for an unknown cause. So the zero of these shifts is unsure by about that much, and those from the blank were mostly more negative than the measured ones.", "threshold_shift_of_all_cells_V": {"mean": -2.36, "standard_error": 0.113, "cells": 120, "mean_from_the_stack_with_no_layer": -1.944}, "r2SCAN": {"vacuum_step_hafnia_less_silica_eV": -0.441, "slab_gap_eV": 3.501, "highest_filled_state_shares": {"O": 0.91, "Si": 0.0, "Hf": 0.0, "Sr": 0.05, "Rb": 0.03}, "lowest_empty_state_shares": {"O": 0.6, "Si": 0.13, "Hf": 0.03, "Sr": 0.11, "Rb": 0.13}, "threshold_shift_V": -1.429, "largest_force_left_eV_per_angstrom": 0.109, "dopants": {"Rb": {"effective_coordination_number": 5.79, "oxygen_bond_angstrom": 3.002, "share_of_its_oxygens_on_Si": 0.65, "share_of_its_oxygens_on_Hf": 0.38}, "Sr": {"effective_coordination_number": 4.7, "oxygen_bond_angstrom": 2.472, "share_of_its_oxygens_on_Si": 0.57, "share_of_its_oxygens_on_Hf": 0.43}}, "Si_O_Si_bridges": 41, "oxygens_on_one_Si": 14, "O_O_bonds": 0}, "structure_from_the_learned_potentials": {"cell_angstrom": [10.5, 10.5, 31.0], "elements": "O Si Si O Si Si O O O O O O O O Si Si O Si O O Si O Si O O O O O O O O O Si Si Si Si O Si O O O O O O O O O Si Si Si O O Si O Si Si Si O O Si O Si O O O O O O O O Si O O O O Hf O Hf Hf O O Hf O O Hf O O O O O O O O O Hf O O O O Hf Hf O Hf Hf Hf O O Hf O Hf O O Hf Hf Hf O Hf O Hf Hf O Hf O O O O O O O O O O O O Hf O O Hf O O Hf Hf O O Sr O O Rb O Sr Rb O Sr O O Rb O Sr Rb O O Rb Rb Sr Sr", "tags": "001111010100100111101010100001111000001110011111100001000101111000001001212112212111211222221112121212211222212222211212111111122121111222211212111111111111111111111", "positions_angstrom": [[3.792, 8.636, 7.887], [7.759, 6.128, 6.154], [9.882, 1.319, 9.752], [7.194, 8.643, 11.862], [0.111, 8.681, 9.235], [1.31, 6.84, 11.485], [2.529, 9.743, 5.958], [4.026, 5.066, 10.087], [0.84, 8.974, 7.761], [9.596, 7.398, 9.183], [9.82, 1.981, 8.289], [0.315, 0.647, 6.269], [1.158, 8.246, 10.426], [5.934, 2.507, 5.863], [5.158, 8.145, 8.628], [6.165, 6.487, 17.9], [5.487, 4.029, 14.634], [3.118, 1.657, 9.078], [2.577, 3.199, 9.174], [5.305, 6.587, 8.246], [8.29, 1.796, 15.113], [7.894, 6.068, 7.765], [6.72, 4.434, 15.553], [7.062, 10.428, 5.818], [6.385, 2.963, 9.993], [6.581, 5.103, 5.706], [7.075, 1.338, 8.016], [5.059, 8.904, 5.58], [7.426, 7.683, 5.745], [5.086, 8.565, 10.195], [2.697, 7.129, 12.233], [6.4, 0.37, 10.375], [7.858, 3.492, 10.616], [0.003, 4.905, 6.293], [1.467, 10.311, 7.042], [2.9, 5.617, 6.087], [6.392, 8.9, 7.885], [5.436, 4.038, 6.171], [5.059, 10.105, 12.423], [7.792, 5.522, 15.041], [8.667, 2.047, 10.534], [0.161, 3.307, 6.139], [8.515, 2.015, 5.967], [7.56, 3.913, 12.11], [8.944, 0.607, 16.089], [0.616, 1.781, 10.697], [2.476, 3.432, 11.738], [1.936, 1.87, 11.629], [6.115, 1.507, 9.275], [7.073, 1.446, 6.397], [10.377, 5.223, 7.892], [4.625, 1.343, 8.595], [3.629, 8.592, 6.251], [8.63, 4.752, 9.841], [6.535, 8.962, 6.246], [9.963, 1.967, 6.669], [4.356, 5.309, 8.511], [0.027, 6.73, 12.399], [9.2, 5.596, 5.572], [2.563, 4.345, 10.366], [3.054, 1.117, 10.632], [6.036, 9.523, 11.276], [9.928, 10.154, 9.682], [1.372, 5.433, 5.619], [4.016, 4.548, 5.5], [2.956, 5.472, 7.712], [5.168, 4.098, 7.786], [2.117, 0.875, 8.116], [1.878, 1.107, 13.001], [3.246, 7.139, 5.679], [9.157, 5.873, 8.744], [7.083, 1.064, 14.354], [4.307, 7.469, 25.5], [4.386, 3.829, 21.869], [0.809, 10.283, 25.455], [5.892, 10.178, 21.357], [4.247, 8.942, 21.808], [0.809, 3.663, 23.965], [4.309, 8.915, 23.978], [1.448, 5.493, 10.468], [6.061, 5.078, 23.484], [2.736, 5.127, 21.254], [7.625, 6.517, 21.509], [6.054, 6.29, 19.536], [4.308, 3.662, 23.968], [7.64, 3.085, 16.013], [3.813, 1.553, 18.521], [6.06, 10.328, 23.494], [0.808, 5.028, 25.44], [7.806, 10.282, 25.455], [7.811, 5.03, 25.44], [2.559, 5.077, 23.484], [7.799, 3.93, 21.852], [9.479, 2.364, 14.194], [2.511, 10.082, 21.281], [7.806, 2.225, 25.496], [9.007, 9.636, 19.414], [7.806, 7.469, 25.499], [3.105, 9.305, 19.471], [6.057, 6.325, 25.07], [7.913, 7.875, 19.918], [4.306, 2.223, 25.498], [0.809, 8.916, 23.981], [4.472, 2.462, 20.138], [7.901, 2.643, 20.101], [2.559, 2.548, 23.683], [9.559, 7.802, 23.689], [7.808, 8.916, 23.979], [9.557, 10.328, 23.499], [6.078, 5.166, 21.339], [6.057, 7.802, 23.687], [2.558, 10.329, 23.496], [9.558, 6.323, 25.07], [9.557, 1.081, 25.079], [2.558, 6.324, 25.07], [0.827, 9.079, 21.917], [9.41, 5.398, 21.312], [0.808, 2.225, 25.495], [9.729, 10.249, 21.26], [6.058, 1.077, 25.077], [2.614, 6.445, 19.765], [9.876, 0.263, 17.805], [4.051, 0.953, 21.395], [1.012, 0.521, 20.299], [0.787, 4.46, 21.659], [0.994, 1.52, 17.547], [9.157, 1.599, 21.242], [9.557, 2.55, 23.685], [4.312, 10.281, 25.452], [9.152, 4.296, 19.657], [4.309, 5.028, 25.441], [4.754, 7.264, 17.706], [4.434, 6.36, 21.494], [2.862, 3.699, 19.863], [4.243, 7.608, 19.829], [9.559, 5.077, 23.483], [6.056, 2.549, 23.684], [7.807, 3.664, 23.966], [2.559, 7.803, 23.688], [6.362, 1.24, 20.233], [2.5, 0.062, 17.853], [2.558, 1.079, 25.078], [7.835, 9.297, 21.747], [0.808, 7.469, 25.499], [2.918, 9.446, 11.939], [3.4, 10.186, 16.256], [0.803, 9.427, 17.493], [5.697, 6.122, 12.301], [6.237, 5.09, 17.048], [9.55, 4.833, 13.58], [6.076, 0.525, 17.382], [8.878, 1.893, 18.558], [0.647, 2.779, 19.698], [6.02, 8.899, 19.841], [6.076, 3.722, 19.827], [6.296, 8.924, 14.693], [9.684, 6.965, 20.146], [1.096, 2.321, 15.235], [9.425, 9.829, 12.691], [0.515, 4.587, 15.764], [7.598, 7.28, 17.878], [2.061, 7.662, 15.795], [3.34, 4.59, 17.266], [9.224, 5.108, 17.204], [5.736, 2.243, 12.923]]}, "structure_after_r2SCAN": {"cell_angstrom": [10.5, 10.5, 31.0], "elements": "O Si Si O Si Si O O O O O O O O Si Si O Si O O Si O Si O O O O O O O O O Si Si Si Si O Si O O O O O O O O O Si Si Si O O Si O Si Si Si O O Si O Si O O O O O O O O Si O O O O Hf O Hf Hf O O Hf O O Hf O O O O O O O O O Hf O O O O Hf Hf O Hf Hf Hf O O Hf O Hf O O Hf Hf Hf O Hf O Hf Hf O Hf O O O O O O O O O O O O Hf O O Hf O O Hf Hf O O Sr O O Rb O Sr Rb O Sr O O Rb O Sr Rb O O Rb Rb Sr Sr", "tags": "001111010100100111101010100001111000001110011111100001000101111000001001212112212111211222221112121212211222212222211212111111122121111222211212111111111111111111111", "positions_angstrom": [[3.792, 8.636, 7.887], [7.759, 6.128, 6.154], [9.876, 1.3, 9.748], [7.152, 8.546, 11.778], [0.132, 8.678, 9.243], [1.33, 6.845, 11.454], [2.529, 9.743, 5.958], [4.032, 5.054, 10.084], [0.84, 8.974, 7.761], [9.61, 7.395, 9.183], [9.82, 1.981, 8.289], [0.315, 0.647, 6.269], [1.181, 8.251, 10.43], [5.934, 2.507, 5.863], [5.158, 8.145, 8.628], [6.254, 6.205, 17.492], [5.572, 3.763, 14.444], [3.121, 1.637, 9.088], [2.592, 3.185, 9.169], [5.305, 6.587, 8.246], [8.392, 1.518, 14.791], [7.894, 6.068, 7.765], [6.859, 4.112, 15.327], [7.062, 10.428, 5.818], [6.37, 2.941, 9.976], [6.581, 5.103, 5.706], [7.075, 1.338, 8.016], [5.059, 8.904, 5.58], [7.426, 7.683, 5.745], [5.052, 8.54, 10.178], [2.696, 7.096, 12.246], [6.38, 0.337, 10.364], [7.854, 3.461, 10.576], [0.003, 4.905, 6.293], [1.467, 10.311, 7.042], [2.9, 5.617, 6.087], [6.392, 8.9, 7.885], [5.436, 4.038, 6.171], [5.047, 10.059, 12.385], [7.896, 5.239, 14.832], [8.637, 2.009, 10.494], [0.161, 3.307, 6.139], [8.515, 2.015, 5.967], [7.569, 3.866, 12.068], [9.181, 0.319, 15.654], [0.608, 1.802, 10.669], [2.456, 3.429, 11.717], [1.928, 1.866, 11.593], [6.11, 1.482, 9.272], [7.073, 1.446, 6.397], [10.377, 5.223, 7.892], [4.625, 1.343, 8.595], [3.629, 8.592, 6.251], [8.63, 4.729, 9.815], [6.535, 8.962, 6.246], [9.963, 1.967, 6.669], [4.356, 5.309, 8.511], [0.042, 6.724, 12.366], [9.2, 5.596, 5.572], [2.565, 4.34, 10.35], [3.046, 1.084, 10.636], [6.003, 9.464, 11.237], [9.934, 10.142, 9.678], [1.372, 5.433, 5.619], [4.016, 4.548, 5.5], [2.956, 5.472, 7.712], [5.168, 4.098, 7.786], [2.117, 0.875, 8.116], [1.874, 1.122, 12.972], [3.246, 7.139, 5.679], [9.157, 5.873, 8.744], [7.197, 0.737, 14.071], [4.403, 7.075, 24.999], [4.492, 3.436, 21.361], [0.906, 9.889, 24.954], [5.952, 9.835, 20.874], [4.317, 8.561, 21.296], [0.905, 3.269, 23.464], [4.406, 8.521, 23.477], [1.458, 5.5, 10.429], [6.157, 4.684, 22.982], [2.841, 4.734, 20.756], [7.763, 6.151, 21.085], [6.224, 6.024, 19.128], [4.404, 3.268, 23.466], [7.711, 2.726, 15.746], [3.983, 1.11, 17.99], [6.157, 9.934, 22.992], [0.904, 4.635, 24.939], [7.903, 9.888, 24.953], [7.907, 4.636, 24.939], [2.655, 4.683, 22.983], [7.913, 3.56, 21.339], [9.505, 2.198, 13.858], [2.577, 9.724, 20.78], [7.902, 1.831, 24.995], [9.162, 9.21, 18.957], [7.902, 7.076, 24.998], [3.173, 8.941, 18.975], [6.154, 5.931, 24.569], [7.966, 7.532, 19.509], [4.403, 1.829, 24.997], [0.905, 8.523, 23.479], [4.58, 2.084, 19.606], [8.012, 2.263, 19.601], [2.656, 2.154, 23.182], [9.655, 7.408, 23.187], [7.905, 8.522, 23.478], [9.654, 9.935, 22.997], [6.185, 4.79, 20.861], [6.154, 7.408, 23.186], [2.654, 9.935, 22.995], [9.654, 5.93, 24.569], [9.653, 0.687, 24.578], [2.654, 5.93, 24.569], [0.914, 8.688, 21.413], [9.497, 4.999, 20.796], [0.905, 1.831, 24.994], [9.816, 9.901, 20.794], [6.154, 0.684, 24.576], [2.678, 6.103, 19.326], [10.067, -0.167, 17.372], [4.13, 0.58, 20.87], [1.07, 0.182, 19.853], [0.883, 4.093, 21.134], [1.199, 1.068, 17.128], [9.216, 1.233, 20.79], [9.654, 2.156, 23.184], [4.409, 9.887, 24.951], [9.262, 3.878, 19.155], [4.406, 4.634, 24.939], [4.807, 6.898, 17.292], [4.535, 5.972, 21.014], [2.982, 3.333, 19.33], [4.309, 7.259, 19.401], [9.655, 4.683, 22.982], [6.153, 2.155, 23.183], [7.903, 3.27, 23.465], [2.655, 7.409, 23.187], [6.458, 0.891, 19.772], [2.694, -0.405, 17.265], [2.654, 0.686, 24.577], [7.915, 8.915, 21.246], [0.905, 7.075, 24.998], [2.871, 9.463, 12.292], [3.554, 9.657, 15.646], [0.965, 8.988, 16.96], [5.798, 5.996, 12.266], [6.365, 4.746, 16.799], [9.629, 4.668, 13.366], [6.374, 0.104, 17.073], [9.032, 1.422, 18.132], [0.761, 2.424, 19.16], [6.085, 8.596, 19.344], [6.174, 3.37, 19.333], [6.069, 8.64, 14.576], [9.674, 6.468, 19.444], [1.037, 2.219, 15.036], [9.382, 9.512, 12.753], [0.6, 4.496, 15.509], [7.612, 7.097, 17.384], [1.982, 7.05, 15.223], [3.53, 4.238, 16.752], [9.435, 5.26, 17.037], [5.806, 2.029, 12.762]]}, "run_times": ["melt and quench of 2 cells with the learned potential PET-MAD, 64 runs (165 atoms): 2,137 to 5,387 s each on 4 vCPUs (AMD EPYC, Intel Xeon).", "r²SCAN relaxation, 121 runs (165 atoms): 129 to 1,321 s each on 16 vCPUs (AMD EPYC, Intel Xeon).", "HSE06 single point, 4 runs (165 atoms): 450 to 978 s each on 16 vCPUs (AMD EPYC, Intel Xeon)."]}